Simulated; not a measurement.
{"formula": "CdNi(TeO3)2", "space_group": "P1", "property": "relaxed structure and formation energy", "method": {"name": "r²SCAN+U (U = 2.4 eV on Ni)", "program": "our DFT code", "known_error": "On oxides and halides with a U in our tests, it missed measured formation enthalpies by 0.03 eV per atom and volumes by 1% on average. Its competing phases and elements may have used any of our builds. Put on one zero, their energies agreed within 0.13 meV per atom in nine of ten, but about one magnetic run in fifty ended in another state."}, "notes": ["A learned potential took the relaxation's first steps, and DFT finished it. No distortion of lower symmetry was looked for, except any that an order of spins or orbitals brings, so the crystal may be unstable against one.", "The values with spin–orbit coupling rest on a further run, with no atom moved and the spins started along c. All the others leave it out. In our tests on six compounds, our DFT code and VASP differed by 0.01 eV per atom on average in the coupling's effect on the formation energy.", "The hull is built from a list of measured and predicted phases of these elements, in the same method. Most of those were relaxed by a learned potential and then loosely by DFT, which in a few left the potential's cell as it was.", "The energies of the metals with a U, and of O₂, F₂ and Cl₂, each have a shift that is fitted to measured formation enthalpies.", "A label such as Te1 counts that element's sites, in the structure's order.", "The formation energy is relative to hcp Cd, Ni's fitted energy, trigonal Te and O₂'s fitted energy.", "Our list of phases has no other structure of this formula, so none was compared.", "Its gap is called direct or indirect in the zone of the magnetic cell, which is twice as large as the crystal's primitive cell and folds its bands.", "In our tests on oxides of divalent Mn or Ni, the gap in r²SCAN with a U was mostly too narrow, by up to 1.8 eV.", "r²SCAN+U can choose the wrong magnetic order, or give one to a crystal that really has none."], "structure": {"cell": {"a": 5.268, "b": 5.612, "c": 5.929, "alpha": 118.39, "beta": 91.36, "gamma": 112.64}, "sites": [["Cd", "1a", 0, 0, 0], ["Ni", "1a", 0.5722, 0.1037, 0.5757], ["Te", "1a", 0.2328, 0.4571, 0.6608], ["Te", "1a", 0.7145, 0.4746, 0.1948], ["O", "1a", 0.2225, 0.0902, 0.3931], ["O", "1a", 0.4296, 0.1011, 0.9095], ["O", "1a", 0.4712, 0.6315, 0.3813], ["O", "1a", 0.6136, 0.5568, 0.8341], ["O", "1a", 0.7909, 0.2498, 0.3393], ["O", "1a", 0.9647, 0.2389, 0.7982]], "relaxed_in": "r²SCAN+U (U = 2.4 eV on Ni)", "before_relaxation": {"source": "a calculated one from the Alexandria database", "space_group": "P1", "cell": {"a": 5.355, "b": 5.665, "c": 5.985, "alpha": 117.95, "beta": 91.32, "gamma": 113.52}, "sites": [["Cd", "1a", 0, 0, 0], ["Ni", "1a", 0.5725, 0.0975, 0.5721], ["Te", "1a", 0.2361, 0.4512, 0.6541], ["Te", "1a", 0.7151, 0.4678, 0.1855], ["O", "1a", 0.217, 0.0753, 0.3942], ["O", "1a", 0.425, 0.0837, 0.9052], ["O", "1a", 0.4749, 0.6234, 0.3768], ["O", "1a", 0.6154, 0.5489, 0.8356], ["O", "1a", 0.7977, 0.2511, 0.3413], ["O", "1a", 0.9635, 0.2447, 0.8027]]}}, "values": {"formation_energy_eV_per_atom": -1.181, "energy_above_hull_meV_per_atom": 96, "band_gap_eV": 2.89, "gap_is_direct": true, "least_direct_gap_eV": 2.89, "density_g_per_cm3": 6.3, "volume_Å3_per_atom": 13.76, "magnetic_order": "antiferromagnetic", "kind_of_order_is_decided_in_this_method": true, "net_moment_μB_per_formula_unit": 0.0, "formation_energy_with_spin_orbit_eV_per_atom": -1.169, "band_gap_with_spin_orbit_eV": 2.87, "dimensions_of_bonding": 3, "is_polar": true, "nearest_neighbours_Å": {"Te–O": 1.89, "Ni–O": 2.07, "Cd–O": 2.23}, "neighbours": {"Cd": "5 O at 2.23 to 2.42 Å [distorted CdO₅ square pyramid]", "Ni": "6 O at 2.07 to 2.17 Å [NiO₆ octahedron, angles 75 to 105°]", "Te1": "5 O (3 at 1.89 to 1.97 and 2 at 2.44 to 2.45 Å) [distorted TeO₃ trigonal pyramid]", "Te2": "4 O (3 at 1.90 to 1.97 and 1 at 2.48 Å) [TeO₃ trigonal pyramid]", "O1, O2 and O6": "1 Te at 1.89 to 1.96 Å, 1 Ni at 2.07 to 2.14 Å and 1 Cd at 2.23 to 2.31 Å", "O3": "2 Te at 1.91 and 2.44 Å and 1 Ni at 2.15 Å", "O4 and O5": "2 Te (1 at 1.97 and 1 at 2.45 to 2.48 Å), 1 Ni at 2.10 to 2.17 Å and 1 Cd at 2.23 to 2.42 Å"}, "shortest_distances_of_other_pairs_Å": {"Cd–Ni": 3.73}, "lowest_mixture_of_other_formulas": [{"formula": "CdTeO3", "space_group": "P2_1/c", "share_of_atoms": 0.5, "formation_energy_eV_per_atom": -1.328, "structure_is_from": "the Materials Project"}, {"formula": "Ni2Te3O8", "space_group": "C2/c", "share_of_atoms": 0.433, "formation_energy_eV_per_atom": -1.225, "structure_is_from": "the Materials Project"}, {"formula": "NiO", "space_group": "Fm-3m", "share_of_atoms": 0.067, "formation_energy_eV_per_atom": -1.234, "structure_is_from": "the Materials Project"}], "energy_above_that_mixture_meV_per_atom": 96}, "notes_on_the_results": {"notes": ["Through its 5 O, Cd shares an edge with 1 Te, and corners with 5 Ni and 5 Te. Through its 6 O, Ni shares edges with 3 Te, and corners with 5 Cd and 3 Te. Through its 5 O, Te1 shares edges with 1 Cd and 2 Ni, and corners with 2 Cd, 1 Ni and 3 Te (Te–O–Te 121 to 125°). Through its 4 O, Te2 shares an edge with 1 Ni, and corners with 3 Cd, 2 Ni and 3 Te (Te–O–Te 121 to 125°).", "Occupations of the d shells' natural orbitals, out of 1 for each spin, with U = 2.4 eV on Ni: Ni, majority 1.00 × 3, 0.99 × 2 and minority 1.00 × 3, 0.14, 0.12."]}, "run_times": {"relaxation_and_ground_state": ["The learned potential PET-OMat, first guess at the structure, which DFT may not use (10 atoms): 11 s on 4 vCPUs (AMD EPYC).", "Our DFT code, r²SCAN+U single point, 7 runs (10 atoms): from 18 s (72 k-points, light settings) to 46 s (80 k-points, spin-polarised) on 4 vCPUs (Intel Xeon), summing to 3.9 min.", "Our DFT code, r²SCAN+U single point, 10 runs (spin-polarised): from 9 s (20 atoms, 40 k-points, light settings) to 91 s (20 atoms, 168 k-points) on 16 vCPUs, summing to 4.3 min.", "Our DFT code, r²SCAN+U relaxation (10 atoms, 80 k-points, spin-polarised, 8 steps): 29 s on 16 vCPUs (Intel Xeon).", "Our DFT code, r²SCAN+U single point with band energies, 3 runs (20 atoms, spin-polarised): from 20 s (24 k-points, bands at 12 k-points) to 2.1 min (168 k-points, bands at 144 k-points) on 16 vCPUs (Intel Xeon), summing to 3.5 min.", "Our DFT code, r²SCAN+U+SOC single point with band energies (20 atoms, 24 k-points, bands at 12 k-points): 64 s on 16 vCPUs (Intel Xeon).", "Together these used 2.8 vCPU-hours."]}}